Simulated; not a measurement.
{"formula": "RbTl2UBr8", "space_group": "P2/m", "property": "orbital make-up of the electronic states", "method": {"name": "r²SCAN+rVV10, with Löwdin's projections of the states", "program": "our DFT code", "known_error": "In our tests on 61 crystals, our DFT code and VASP agreed within 0.05 eV on a centre and 1 point on a share nine times in ten, but another choice of orbitals often changes a share by 10 to 60% of itself, and typically moves a centre by 0.1 eV, or by 0.3 for an early metal's d and 0.7 for a metal's p."}, "notes": ["Our DFT code projects the states on free atoms' orbitals, made orthogonal by Löwdin's method, and our own script averages over energy, so counts and shares are approximate.", "A shell's centre is the mean energy of the middle 80% of its filled states, over all its element's atoms, and its marks are the means around their 10% and 90% points. Its count includes its share of the bonds, so a formally empty shell has one too.", "Energies are from the valence-band top, and states are counted down to −12 eV, or −17 for Rb 4p, Tl 6s, Tl 6p, U 6d and Br 4p. A shell may have gaps between its marks, so its centre is a mean and needn't be a level. Weight in a distant band can pull a mark far out, and the centre too.", "In reality the 5f states of U are much changed by spin–orbit coupling and by correlation, which are left out, so their figures are only a rough guide.", "The shares of the highest filled and the lowest empty state are means over any states that are degenerate with them. Those within 0.3 eV can differ, since a flatter band nearby can outweigh that state.", "The rest of the states lies in shells that aren't named, such as most elements' outer s, or in no orbital, as between the atoms. Most metals' empty p shells aren't projected on, so their neighbours' counts and shares take in part of that weight.", "The d shell of U is wide enough to take in part of the neighbours' states, so its weight in the filled states can be too high.", "These states are calculated without spin–orbit coupling, which would split Br 4p, Rb 4p and Tl 6p.", "The remaining notes are on the crystal's structure and ground state.", "A partly filled 5f shell has several states in r²SCAN, and a calculation can end in one that is up to 0.1 eV per atom above the lowest, with another gap and another ranking of the magnetic orders.", "The ground state's moments on uranium are the spins alone, without the orbital moments that spin–orbit coupling brings. The real moments on uranium, and their order, may be quite different, or they may vanish.", "r²SCAN puts the filled 5f levels of uranium too high and the empty ones too low, so the real gap may be much wider than r²SCAN's, as it was by 1.5 to 2 eV in our tests of three dioxides.", "r²SCAN+rVV10 can choose the wrong magnetic order, or give one to a crystal that really has none."], "caution": "The crystal's structure or ground state is in some doubt; see the notes after the results.", "values": {"filled_shells": {"Rb 4p": {"electrons_per_atom": 6.0, "centre_eV": -9.91, "lower_mark_eV": -10.0, "upper_mark_eV": -9.8}, "Tl 6s": {"electrons_per_atom": 1.9, "centre_eV": -3.55, "lower_mark_eV": -4.7, "upper_mark_eV": -0.2}, "Tl 6p": {"electrons_per_atom": 0.8, "centre_eV": null, "lower_mark_eV": null, "upper_mark_eV": -0.5}, "U 6d": {"electrons_per_atom": 2.5, "centre_eV": null, "lower_mark_eV": null, "upper_mark_eV": -2.4}, "U 5f": {"electrons_per_atom": 2.8, "centre_eV": -1.48, "lower_mark_eV": -2.5, "upper_mark_eV": -0.6}, "Br 4p": {"electrons_per_atom": 5.3, "centre_eV": -2.1, "lower_mark_eV": -3.6, "upper_mark_eV": -0.7}}, "shares_within_0.3_eV_of_the_valence_band_top_percent": {"Br 4p": 68, "Tl 6s": 21, "Tl 6p": 5, "U 5f": 4, "U 6d": 1, "the rest": 1}, "shares_within_0.3_eV_of_the_conduction_band_bottom_percent": {"U 5f": 74, "Br 4p": 23, "Tl 6s": 1, "the rest": 2}, "shares_of_the_highest_filled_state_percent": {"Br 4p": 66, "Tl 6s": 22, "U 5f": 7, "Tl 6p": 4, "U 6d": 1, "the rest": 1}, "shares_of_the_lowest_empty_state_percent": {"U 5f": 75, "Br 4p": 23, "the rest": 2}}, "structure": {"cell": {"a": 6.235, "b": 9.988, "c": 7.734, "beta": 111.32}, "sites": [["Rb", "1a", 0, 0, 0], ["Tl", "2l", 0.5, 0.2235, 0.5], ["U", "1b", 0, 0.5, 0], ["Br", "2m", 0.5846, 0, 0.2664], ["Br", "2n", 0.4427, 0.5, 0.2181], ["Br", "4o", 0.0577, 0.3045, 0.7775]], "relaxed_in": "r²SCAN+rVV10", "starting_structure": "a calculated one from the Alexandria database"}, "ground_state": {"method": "r²SCAN+rVV10", "program": "our DFT code", "energy_above_hull_meV_per_atom": 67, "magnetic_order": "antiferromagnetic", "kind_of_order_is_decided_in_this_method": false}, "notes_on_the_results": {"notes": ["Part of Tl 6p lies far down, among the s bands, which pull its lower mark down to −13.9 eV, and can pull its centre too, which comes out at −3.87 eV, so neither is given as a value.", "Part of U 6d lies far down, among the s bands, which pull its lower mark down to −14.7 eV, and can pull its centre too, which comes out at −5.01 eV, so neither is given as a value.", "The highest energy at which Rb 4p holds most of the states is −9.77 eV, and the next band begins 4.90 eV above that.", "The remaining notes are on the crystal's structure and ground state.", "The crystal's relaxation moved far from the starting structure.", "The crystal's strongest bonds, judged by their lengths, formed layers before its relaxation, and now form a three-dimensional network.", "The magnetic order is undecided, since the lowest states are too close to rank with confidence.", "The gap depends on the order: in r²SCAN+rVV10 and on the same k-points, another state, with a net moment of 1.0 μB per formula unit, has a gap that is 0.05 eV narrower."]}, "run_times": {"this_property": ["Our DFT code, r²SCAN+rVV10 single point with density of states (24 atoms, 45 k-points, 216-point k-mesh for the density of states, spin-polarised): 72 s on 16 vCPUs (AMD EPYC)."]}}